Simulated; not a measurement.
{"material": "amorphous Nb₀.₆Sc₀.₄O₂.₁ on 4H-SiC", "family": "amorphous insulators on GaN and silicon carbide", "design": {"channel": "4H-SiC", "host": "Nb", "guest": "Sc", "share": 0.4, "nitrogen": 0}, "what": "one cell of amorphous Nb₀.₆Sc₀.₄O₂.₁", "formula": "Nb19Sc13O67", "method": "Quenched from the melt with the learned potential PET-MAD, which also gave the vibrations, and relaxed with its cell in r²SCAN (our DFT code). The gap with vibrations is from one snapshot, so its difference from the gap at rest is noisy. A gap is at Γ. It passes over one filled level for every 20 anions, and up to as many empty ones that are spread over fewer than ten atoms. Our DFT code is version 0.2.0, and VASP is version 6.6.1, in our patched build r10. PET-MAD gives forces in two ways, as the gradient of its energy and by a quicker direct prediction, which needn't agree with it. This cell was quenched with the gradient, and the glasses in the method's own check against measurements with the direct forces. The optical permittivity is from r²SCAN in VASP.", "check_against_measurements": {"summary": "Barriers for holes were compared with 18 photoemission values from three groups, mostly of simple oxides on GaN. A change of insulator within one group's values was 0.63 eV off, against 1.03 eV for predicting no change, but among the metal oxides alone it was hardly better than predicting no change. Barriers for electrons failed the same check (1.6 eV off, no better than no change), and oxynitrides, the interface's own dipole and the other properties are unchecked.", "properties": {"barrier for holes": {"bar": "missed, with an error in a change of 0.63 eV, where 0.5 was allowed and predicting no change gives 1.03", "least_change_taken_as_resolved": "0.65 eV"}}, "failed": {"barrier for electrons": "an error in a change of 1.63 eV, against a bar of 0.50 and 1.60 for predicting no change"}}, "known_limit": "Against 12 measured cases on GaN and SiC, ten of this method's conduction edges were within about 0.8 eV, as often high as low. MgO's was about 3 eV too low, and that of an oxide of Al and Ti 1.5 eV too high. So a change in the barrier for electrons between insulators was no better than predicting none.", "caveats": ["By our own rule, a cell is partly crystallised if its cations' strongest Bragg peak is over half a perfect crystal's. Glassy ones have 0.15 to 0.4 of it, and some lie between.", "The hybrid's gaps of these glasses can miss those of real films by about 2 eV either way. Silica's is 9.9 eV against a measured 8.9 (Afanas'ev and Stesmans, 2000), and MgO's barriers on GaN are 2.3 eV for holes and 0.1 for electrons, against a measured 1.2 and 2.8 (Supardan and colleagues, 2019)."], "quench_ps": 13.8, "partly_crystallised": false, "density_g_cm3": 4.024, "optical_permittivity_zz": 4.188, "gap_ev": {"r2scan": 3.516, "hse06": 4.542, "dielectric_dependent_pbe0": 5.209, "dielectric_dependent_pbe0_with_vibrations": 5.037}, "cations": {"Nb": {"anions_around": 5.526, "median_bond_angstrom": 1.96}, "Sc": {"anions_around": 5.615, "median_bond_angstrom": 2.108}}, "largest_force_left_ev_angstrom": 0.043, "structure_from_learned_potential": {"lattice_angstrom": [[11.261, 0.0, 0.0], [0.0, 11.261, 0.0], [0.0, 0.0, 11.261]], "sites_fractional": [["O", 0.8321, 0.3682, 0.6643], ["O", 0.8476, 0.6165, 0.3084], ["O", 0.5979, 0.649, 0.8063], ["Nb", 0.9578, 0.306, 0.5504], ["Nb", 0.0882, 0.6165, 0.6274], ["O", 0.6354, 0.4738, 0.2259], ["Sc", 0.5591, 0.8697, 0.446], ["Nb", 0.5107, 0.4863, 0.1258], ["O", 0.7033, 0.8006, 0.3756], ["O", 0.6262, 0.0372, 0.4755], ["Sc", 0.1802, 0.4475, 0.4191], ["O", 0.3299, 0.1129, 0.4241], ["O", 0.3937, 0.6032, 0.1584], ["Nb", 0.1231, 0.1158, 0.0726], ["O", 0.4109, 0.5713, 0.6782], ["O", 0.6375, 0.0299, 0.0601], ["O", 0.1479, 0.7418, 0.9316], ["O", 0.3657, 0.4422, 0.4194], ["O", 0.9269, 0.2881, 0.8825], ["O", 0.0677, 0.5593, 0.7753], ["Nb", 0.108, 0.8675, 0.2454], ["Sc", 0.9789, 0.6235, 0.9201], ["O", 0.4407, 0.3422, 0.1077], ["O", 0.4907, 0.9223, 0.2941], ["O", 0.8168, 0.5239, 0.8783], ["O", 0.8159, 0.4018, 0.4526], ["O", 0.0524, 0.0169, 0.3076], ["O", 0.4315, 0.8863, 0.8357], ["Nb", 0.1624, 0.1116, 0.3987], ["O", 0.1007, 0.0571, 0.91], ["Sc", 0.3864, 0.7754, 0.2413], ["O", 0.4331, 0.355, 0.8511], ["Nb", 0.6785, 0.3945, 0.5522], ["O", 0.9704, 0.1521, 0.1069], ["Nb", 0.2351, 0.6411, 0.0324], ["Nb", 0.7962, 0.3669, 0.8343], ["Sc", 0.5533, 0.2473, 0.765], ["O", 0.5813, 0.5342, 0.5208], ["O", 0.2195, 0.737, 0.1721], ["Nb", 0.8002, 0.0722, 0.1038], ["O", 0.0454, 0.4599, 0.5442], ["O", 0.5016, 0.1615, 0.2905], ["Sc", 0.81, 0.9117, 0.8168], ["Sc", 0.568, 0.8091, 0.7427], ["Nb", 0.3886, 0.0574, 0.2502], ["Sc", 0.3828, 0.2324, 0.984], ["O", 0.4414, 0.7125, 0.412], ["O", 0.9576, 0.703, 0.5824], ["O", 0.8509, 0.0368, 0.9416], ["O", 0.3979, 0.0682, 0.0779], ["O", 0.1077, 0.5292, 0.2916], ["O", 0.9047, 0.3966, 0.2143], ["O", 0.8081, 0.091, 0.7209], ["O", 0.5847, 0.5234, 0.9817], ["O", 0.8651, 0.7552, 0.8824], ["O", 0.3525, 0.5797, 0.9204], ["Sc", 0.5145, 0.181, 0.4704], ["Nb", 0.9609, 0.5458, 0.2079], ["O", 0.1032, 0.2673, 0.4313], ["O", 0.0932, 0.8118, 0.4203], ["Sc", 0.7208, 0.669, 0.9564], ["O", 0.1086, 0.5428, 0.0493], ["O", 0.4704, 0.1027, 0.8606], ["O", 0.6127, 0.4224, 0.7249], ["O", 0.6063, 0.3258, 0.4162], ["O", 0.2327, 0.5903, 0.5266], ["O", 0.214, 0.2389, 0.005], ["O", 0.2254, 0.1399, 0.2253], ["O", 0.6781, 0.2689, 0.8924], ["O", 0.701, 0.8958, 0.6638], ["O", 0.8231, 0.9413, 0.1993], ["O", 0.751, 0.2004, 0.1921], ["O", 0.8831, 0.6071, 0.0693], ["O", 0.1366, 0.9455, 0.0979], ["O", 0.883, 0.9358, 0.5137], ["O", 0.4317, 0.1608, 0.64], ["O", 0.4481, 0.8349, 0.0757], ["Nb", 0.7945, 0.7694, 0.2447], ["Nb", 0.7722, 0.0477, 0.5662], ["O", 0.1192, 0.0204, 0.5307], ["O", 0.9849, 0.9367, 0.7412], ["O", 0.8638, 0.1739, 0.4908], ["O", 0.6899, 0.7334, 0.127], ["Nb", 0.482, 0.5204, 0.8213], ["O", 0.1472, 0.7823, 0.6701], ["Nb", 0.5125, 0.9501, 0.9837], ["Nb", 0.0347, 0.8692, 0.5603], ["Sc", 0.9662, 0.1254, 0.8156], ["Nb", 0.3963, 0.0145, 0.7142], ["O", 0.6438, 0.23, 0.607], ["O", 0.9791, 0.7679, 0.2119], ["O", 0.2405, 0.0036, 0.7323], ["O", 0.6471, 0.8607, 0.9002], ["Nb", 0.4151, 0.5728, 0.5035], ["O", 0.4626, 0.897, 0.6084], ["O", 0.2741, 0.9135, 0.2967], ["Sc", 0.1318, 0.8958, 0.8279], ["Sc", 0.746, 0.3481, 0.287], ["O", 0.0244, 0.227, 0.6699]]}, "structure_after_r2scan": {"lattice_angstrom": [[11.086, 0.073, 0.187], [0.073, 11.17, -0.026], [0.187, -0.026, 11.407]], "sites_fractional": [["O", 0.8366, 0.3726, 0.666], ["O", 0.8366, 0.6008, 0.3044], ["O", 0.5999, 0.6485, 0.8041], ["Nb", 0.967, 0.303, 0.5552], ["Nb", 0.0915, 0.6154, 0.6355], ["O", 0.635, 0.4611, 0.2166], ["Sc", 0.5585, 0.8725, 0.438], ["Nb", 0.5117, 0.4838, 0.1193], ["O", 0.7022, 0.7941, 0.3672], ["O", 0.6289, 0.0372, 0.4738], ["Sc", 0.1861, 0.4487, 0.4215], ["O", 0.3353, 0.1128, 0.421], ["O", 0.3956, 0.6063, 0.1555], ["Nb", 0.1203, 0.1122, 0.077], ["O", 0.4138, 0.5769, 0.6769], ["O", 0.6274, 0.0302, 0.0538], ["O", 0.149, 0.7464, 0.9396], ["O", 0.3753, 0.4439, 0.4174], ["O", 0.9253, 0.2893, 0.8812], ["O", 0.0718, 0.5612, 0.7829], ["Nb", 0.104, 0.8668, 0.256], ["Sc", 0.9782, 0.6291, 0.9276], ["O", 0.4309, 0.3449, 0.1016], ["O", 0.4945, 0.9246, 0.2858], ["O", 0.8211, 0.5252, 0.8925], ["O", 0.8279, 0.3975, 0.4515], ["O", 0.0463, 0.0192, 0.3169], ["O", 0.4232, 0.8874, 0.8306], ["Nb", 0.165, 0.1087, 0.3992], ["O", 0.1014, 0.0488, 0.9171], ["Sc", 0.3881, 0.7779, 0.2393], ["O", 0.4283, 0.3559, 0.8432], ["Nb", 0.6872, 0.3948, 0.5511], ["O", 0.963, 0.145, 0.1063], ["Nb", 0.2364, 0.6457, 0.0386], ["Nb", 0.7949, 0.3714, 0.8355], ["Sc", 0.556, 0.246, 0.7615], ["O", 0.5879, 0.5349, 0.5209], ["O", 0.2172, 0.7359, 0.1814], ["Nb", 0.792, 0.0665, 0.101], ["O", 0.0527, 0.4604, 0.5524], ["O", 0.5024, 0.168, 0.2843], ["Sc", 0.8078, 0.9136, 0.8159], ["Sc", 0.5648, 0.8068, 0.7381], ["Nb", 0.3917, 0.062, 0.2446], ["Sc", 0.3755, 0.2367, 0.9779], ["O", 0.4438, 0.7132, 0.4069], ["O", 0.9587, 0.7039, 0.5952], ["O", 0.8474, 0.0379, 0.9394], ["O", 0.3895, 0.0745, 0.0727], ["O", 0.1059, 0.5267, 0.2979], ["O", 0.9112, 0.3926, 0.1988], ["O", 0.809, 0.0943, 0.7236], ["O", 0.5847, 0.5157, 0.9731], ["O", 0.8624, 0.7565, 0.8813], ["O", 0.3541, 0.5834, 0.9231], ["Sc", 0.5166, 0.1827, 0.4647], ["Nb", 0.9653, 0.5428, 0.208], ["O", 0.1106, 0.2694, 0.434], ["O", 0.1017, 0.8086, 0.428], ["Sc", 0.7111, 0.6725, 0.9533], ["O", 0.1084, 0.5458, 0.056], ["O", 0.4678, 0.1028, 0.8549], ["O", 0.6163, 0.4219, 0.7232], ["O", 0.6143, 0.3264, 0.4171], ["O", 0.2382, 0.5916, 0.5289], ["O", 0.204, 0.2395, 0.0055], ["O", 0.223, 0.142, 0.2276], ["O", 0.6752, 0.2702, 0.8898], ["O", 0.6978, 0.9034, 0.6682], ["O", 0.8124, 0.926, 0.1805], ["O", 0.7466, 0.1922, 0.1989], ["O", 0.8846, 0.6325, 0.0823], ["O", 0.1334, 0.9426, 0.109], ["O", 0.8855, 0.9355, 0.5218], ["O", 0.4355, 0.1629, 0.6364], ["O", 0.4322, 0.8392, 0.0688], ["Nb", 0.7861, 0.7533, 0.2314], ["Nb", 0.7712, 0.0522, 0.5717], ["O", 0.1232, 0.02, 0.5323], ["O", 0.989, 0.9381, 0.7437], ["O", 0.8747, 0.1712, 0.4966], ["O", 0.6673, 0.7199, 0.1257], ["Nb", 0.4802, 0.5209, 0.8165], ["O", 0.1548, 0.7812, 0.6721], ["Nb", 0.5032, 0.9528, 0.9773], ["Nb", 0.038, 0.8687, 0.5662], ["Sc", 0.9709, 0.1235, 0.8186], ["Nb", 0.3949, 0.0166, 0.7088], ["O", 0.6528, 0.2279, 0.6033], ["O", 0.9737, 0.7675, 0.234], ["O", 0.2363, 0.0132, 0.7278], ["O", 0.6401, 0.8579, 0.8968], ["Nb", 0.4197, 0.5759, 0.5008], ["O", 0.4611, 0.8938, 0.6046], ["O", 0.2733, 0.9205, 0.2998], ["Sc", 0.1388, 0.8931, 0.8264], ["Sc", 0.7524, 0.3461, 0.2851], ["O", 0.0322, 0.2259, 0.6737]]}, "run_times": ["r²SCAN and HSE06 on the channel's crystal in our DFT code (8 atoms): 8 s on 16 vCPUs (Intel Xeon).", "melt and quench of the insulator on the channel with PET-MAD, 10 runs (273 atoms): 717 to 2,547 s each on 16 vCPUs (AMD EPYC, Intel Xeon).", "r²SCAN relaxation of the stack in our DFT code, 10 runs (369 atoms): 213 to 732 s each on 16 vCPUs (AMD EPYC, Intel Xeon).", "melt, quench and vibrations of the glass with PET-MAD, on its energy's gradient, 6 runs (99 atoms): 1,687 to 1,873 s each on 4 vCPUs (Intel Xeon).", "r²SCAN relaxation of the glass in our DFT code, 6 runs (99 atoms): 183 to 858 s each on 16 vCPUs (AMD EPYC, Intel Xeon).", "levels of the glass in our DFT code, once with HSE06 and twice with dielectric-dependent PBE0, 6 runs (99 atoms): 219 to 718 s each on 16 vCPUs (AMD EPYC, Intel Xeon)."]}